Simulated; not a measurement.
{"formula": "BaNi2P4", "space_group": "I4/mmm", "property": "vacancy", "of": {"defect": "Ni vacancy", "charge": 0}, "method": {"name": "r²SCAN supercell, relaxed in a fixed cell", "program": "dft", "known_error": "In 25 pure metals the vacancy's energy was 0.3 eV from the measured one on average and up to 1.1 eV off; no alloy or metallic compound was checked, and of magnetic compounds only two oxides, whose O vacancies were 0.3 and 0.9 eV too high."}, "notes": ["It is in a supercell of 56 atoms that repeats every 10.9 Å.", "In the compound the chemical potential of Ni is at most its element's, and wherever it is lower, the vacancy costs less by as much."], "structure": {"cell": {"a": 6.538, "c": 5.744}, "sites": [["Ba", "2a", 0, 0, 0], ["Ni", "4d", 0, 0.5, 0.25], ["P", "8j", 0.257, 0.5, 0]], "relaxed_in": "r²SCAN", "starting_structure": "a calculated one from the Materials Project"}, "values": {"formation_energy_with_its_atom_put_in_its_element_eV": 1.56, "the_same_with_no_atom_moved_eV": 1.67, "element_as": "ferromagnetic fcc Ni (space group Fm-3m)", "change_of_net_moment_muB": 0.0}, "ground_state": {"method": "r²SCAN", "program": "dft", "energy_above_hull_meV_per_atom": 0, "magnetic_order": "none"}, "notes_on_the_results": {"notes": ["Relaxing moves the nearest atoms: 4 P by 0.08 Å outwards.", "A learned potential (PET-OMat) gave DFT its first guess, and found no other low minimum by pushing the atoms around this vacancy."]}, "run_times": {"this_property": ["The learned potential PET-OMat, relaxations of a supercell with a vacancy (55 atoms, 1 defect position): 24 s on 16 vCPUs (AMD EPYC).", "r²SCAN relaxation in a fixed cell, 2 runs (3×3×3 k-mesh): 24 s (56 atoms, 4 steps) and 30 s (55 atoms, 5 steps) on 16 vCPUs (AMD EPYC).", "r²SCAN single point, 4 runs (55 atoms): from 14 s (3×3×3 k-mesh) to 62 s (192 k-points) on 16 vCPUs (AMD EPYC), summing to 2.4 min.", "r²SCAN single point, 2 runs (7 atoms): 5 s (6×6×6 k-mesh) and 11 s (1,536 k-points) on 4 vCPUs (AMD EPYC).", "Together these used 60 vCPU-minutes.", "Its runs, timed or not, include those on the perfect crystal, but not any shared ones behind its element's energy."]}}